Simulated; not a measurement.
{"formula": "Tl2HfO3", "space_group": "P2_1/m", "property": "orbital make-up of the electronic states", "method": {"name": "r²SCAN+rVV10, with Löwdin's projections of the states", "program": "our DFT code", "known_error": "In our tests on 61 crystals, our DFT code and VASP agreed within 0.05 eV on a centre and 1 point on a share nine times in ten, but another choice of orbitals often changes a share by 10 to 60% of itself, and typically moves a centre by 0.1 eV, or by 0.3 for an early metal's d and 0.7 for a metal's p."}, "notes": ["Our DFT code projects the states on free atoms' orbitals, made orthogonal by Löwdin's method, and our own script averages over energy, so counts and shares are approximate.", "A shell's centre is the mean energy of the middle 80% of its filled states, over all its element's atoms, and its marks are the means around their 10% and 90% points. Its count includes its share of the bonds, so a formally empty shell has one too.", "What a shell has below the lowest energy that is counted, as in the 2s bands of N, O and F, is left out, so its count can be short.", "Energies are from the valence-band top, and states are counted down to −12 eV, or −17 for Tl 6s. A shell may have gaps between its marks, so its centre is a mean and needn't be a level. Weight in a distant band can pull a mark far out, and the centre too.", "The shares of the highest filled and the lowest empty state are means over any states that are degenerate with them. Those within 0.3 eV can differ, since a flatter band nearby can outweigh that state.", "The rest of the states lies in shells that aren't named, such as most elements' outer s, or in no orbital, as between the atoms. Most metals' empty p shells aren't projected on, so their neighbours' counts and shares take in part of that weight.", "These states are calculated without spin–orbit coupling, which would split Hf 5d and Tl 6p.", "The remaining notes are on the crystal's structure and ground state.", "The gap in r²SCAN+rVV10 is typically 20 to 30% too narrow, by our tests.", "With spin–orbit coupling a gap in r²SCAN+rVV10 is usually too narrow, so it needn't be nearer the real one than the gap without."], "structure": {"cell": {"a": 7.393, "b": 3.277, "c": 8.861, "beta": 100.11}, "sites": [["Tl", "2e", 0.0188, 0.25, 0.3325], ["Tl", "2e", 0.2454, 0.25, -0.007], ["Hf", "2e", 0.5483, 0.25, 0.6677], ["O", "2e", 0.355, 0.25, 0.4639], ["O", "2e", 0.5319, 0.25, 0.2196], ["O", "2e", 0.8056, 0.25, 0.7964]], "relaxed_in": "r²SCAN+rVV10", "starting_structure": "a calculated one, made by putting other elements into a structure from the Materials Project or the Crystallography Open Database and relaxing it with the learned potential PET-OMat"}, "values": {"filled_shells": {"Tl 6s": {"electrons_per_atom": 1.6, "centre_eV": -3.55, "lower_mark_eV": -6.2, "upper_mark_eV": -0.4}, "Tl 6p": {"electrons_per_atom": 0.8, "centre_eV": -3.21, "lower_mark_eV": -6.3, "upper_mark_eV": -0.8}, "Hf 5d": {"electrons_per_atom": 1.7, "centre_eV": -3.54, "lower_mark_eV": -5.4, "upper_mark_eV": -1.6}, "O 2p": {"electrons_per_atom": 4.9, "centre_eV": -2.49, "lower_mark_eV": -4.7, "upper_mark_eV": -0.9}}, "shares_within_0.3_eV_of_the_valence_band_top_percent": {"O 2p": 44, "Tl 6s": 43, "Tl 6p": 9, "Hf 5d": 2, "the rest": 2}, "shares_within_0.3_eV_of_the_conduction_band_bottom_percent": {"Tl 6p": 76, "O 2p": 9, "Tl 6s": 4, "Hf 5d": 1, "the rest": 9}, "shares_of_the_highest_filled_state_percent": {"Tl 6s": 45, "O 2p": 43, "Tl 6p": 9, "Hf 5d": 2, "the rest": 2}, "shares_of_the_lowest_empty_state_percent": {"Tl 6p": 79, "O 2p": 9, "Tl 6s": 2, "Hf 5d": 1, "the rest": 10}}, "ground_state": {"method": "r²SCAN+rVV10", "program": "our DFT code", "energy_above_hull_meV_per_atom": 61, "magnetic_order": "none"}, "run_times": {"this_property": ["Our DFT code, r²SCAN+rVV10 single point with density of states (12 atoms, 96 k-points, 952-point k-mesh for the density of states): 18 s on 16 vCPUs (AMD EPYC)."]}}